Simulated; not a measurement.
{"formula": "Sc6AuBi2", "space_group": "P-62m", "property": "plasma frequency and Fermi velocity", "method": {"name": "r²SCAN", "program": "The DFT code and BoltzTraP2 26.3.1", "known_error": "In our tests on 28 metals, its plasma frequencies missed the measured ones by 13% in the median and were mostly too high, most of all in the magnets Fe and FeSn, at 1.7 and 2.6 times the measured."}, "notes": ["BoltzTraP2 interpolated the bands from 108 irreducible k-points. The sums over the Fermi surface are at 300 K, without spin–orbit coupling. The plasma frequency is Drude's, unscreened. All electrons are taken to have one mean free path λ, which isn't calculated. Correlations that make electrons heavier are left out.", "These are the figures of the magnetic order that is given, and can change much with that order.", "The remaining notes are on the crystal's structure and ground state.", "r²SCAN can give a metal moments that are too large, or that the real one lacks, and can choose the wrong order."], "values": {"plasma_frequency_eV": 2.0, "rms_fermi_velocity_1e5_m_per_s": 2.47, "resistivity_times_mean_free_path_1e-16_ohm_m2": 31.3, "lowest_plasma_frequency_eV": 1.35, "highest_plasma_frequency_eV": 2.9, "resistivity_times_mean_free_path_along_best_axis_1e-16_ohm_m2": 15.5, "resistivity_times_mean_free_path_along_worst_axis_1e-16_ohm_m2": 64.3, "spin_polarisation_of_current_percent": 53}, "structure": {"cell": {"a": 7.815, "c": 4.066}, "sites": [["Sc", "3f", 0.3981, 0, 0], ["Sc", "3g", 0.7588, 0, 0.5], ["Au", "1a", 0, 0, 0], ["Bi", "2d", "1/3", "2/3", 0.5]], "relaxed_in": "r²SCAN", "starting_structure": "a calculated one from the Alexandria database"}, "ground_state": {"method": "r²SCAN", "program": "dft", "energy_above_hull_meV_per_atom": 29, "magnetic_order": "ferromagnetic"}, "notes_on_the_results": {"notes": ["The plasma frequency is 1.35 eV in the ab plane and 2.90 along c, with a root mean square of 2.00.", "The resistivity times λ is 64.3 × 10⁻¹⁶ Ω m² in the ab plane and 15.5 along c, with a harmonic mean of 31.3.", "The mean plasma frequency is 1.75 eV for the majority spin and 0.97 eV for the minority spin, which add in squares. In these sums the two spins have 0.45 and 0.16 states per eV and atom, with root-mean-square velocities of 2.51 and 2.36 × 10⁵ m/s. With one relaxation time, the current's spin polarisation is 53%, in favour of the majority spin."]}, "run_times": {"this_property": ["r²SCAN single point with band energies, 3 runs (9 atoms, 576 k-points, spin-polarised): from 34 s (bands at 49 k-points) to 64 s (bands at 320 k-points) on 16 vCPUs (AMD EPYC), summing to 2.3 min.", "BoltzTraP2, band interpolation and Boltzmann transport, 2 runs (9 atoms, 14 bands): 4 s (49 irreducible k-points) and 4 s (108 irreducible k-points) on 4 vCPUs (AMD EPYC).", "Together these used 38 vCPU-minutes."]}}